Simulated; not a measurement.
{"formula": "Au2MnAl", "space_group": "Fm-3m", "property": "magnetic moments under pressure", "method": {"name": "r²SCAN, from cells of slightly less and more volume with the shape and atoms relaxed, at 0 K", "program": "dft", "known_error": "In our tests of r²SCAN on three strongly magnetic metals, the net moment's fall with pressure was within 12% of the measured one in two of them, but three times too small in YFe₂, and in 29 crystals whose d ln m/d ln V was 1 or more, another meta-GGA found no magnetic order in half, and typically differed by a factor of two in the rest."}, "notes": ["The values leave out spin–orbit coupling.", "The remaining notes are on the crystal's structure and ground state.", "r²SCAN can give a metal moments that are too large, or that the real one lacks, and can choose the wrong order."], "structure": {"cell": {"a": 6.366}, "sites": [["Au", "8c", 0.25, 0.25, 0.25], ["Mn", "4a", 0, 0, 0], ["Al", "4b", 0.5, 0.5, 0.5]], "relaxed_in": "r²SCAN", "starting_structure": "a calculated one from the Materials Project"}, "values": {"log_moment_slope_with_log_volume": 0.4, "hydrostatic_bulk_modulus_GPa": 133}, "ground_state": {"method": "r²SCAN", "program": "dft", "energy_above_hull_meV_per_atom": 16, "magnetic_order": "ferromagnetic"}, "notes_on_the_results": {"notes": ["With 2% less and more volume (steps of 0.02 in ln V), and the shape and atoms relaxed, in the same magnetic order, the pressure changes by +2.80 and −2.53 GPa, which is a bulk modulus of 133 GPa.", "The integral of the spin density's size, which is 1.15 μB per atom, changes by −0.82% when squeezed and by +0.77% when stretched, so d ln m/d ln V is 0.40. The net moment changes by −0.031 and +0.029 μB per formula unit."]}, "run_times": {"this_property": ["r²SCAN relaxation in a fixed cell, 3 runs (4 atoms, 15×15×15 k-mesh, spin-polarised, 1 step): 5 to 7 s each on 16 vCPUs, summing to 18 s."]}}